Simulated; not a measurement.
{"formula": "C9H4Cl6O4", "space_group": "P2_1", "property": "spin–orbit splittings at the band edges", "method": {"name": "r²SCAN with spin–orbit coupling", "program": "dft", "known_error": "In our tests on 11 semiconductors with no atom heavier than tellurium, r²SCAN's split-off energies were typically 5% under the measured ones (in Carrier and Wei, arXiv:cond-mat/0403409), while its gaps are usually too narrow, and its spin splittings have had only one test against measurement (Sakano et al., arXiv:1205.3005)."}, "notes": ["The bands, and so the gap, were made self-consistent with spin–orbit coupling, with no atom moved.", "Coordinates of k are in the reciprocal axes of the conventional cell.", "The remaining notes are on the crystal's structure and ground state.", "In a crystal of molecules, the gap in r²SCAN+rVV10 was typically 35 to 45% narrower than by G₀W₀ in our tests."], "values": {"r²SCAN_gap_without_the_coupling_eV": 3.94, "r²SCAN_gap_with_the_coupling_eV": 3.94, "valence_top_at": "Γ", "conduction_bottom_at": "near k = (0.25, 0, −0.5)", "valence_spin_splitting_meV": 0, "valence_spin_splitting_coefficient_α_eV_Å": "under 0.05", "conduction_spin_splitting_meV": 0}, "structure": {"cell": {"a": 7.356, "b": 7.81, "c": 11.836, "beta": 101.8}, "sites": [["C", "2a", 0.0825, 0, 0.287], ["C", "2a", 0.1672, 0.978, 0.1015], ["C", "2a", 0.1854, 0.1045, 0.2064], ["C", "2a", 0.1943, 0.8004, 0.1648], ["C", "2a", 0.2224, 0.8478, 0.2943], ["C", "2a", 0.3057, 0.0168, 0.0273], ["C", "2a", 0.341, 0.6901, 0.1289], ["C", "2a", 0.382, 0.0981, 0.2785], ["C", "2a", 0.4035, 0.9457, 0.3321], ["H", "2a", 0.0271, 0.9894, 0.05], ["H", "2a", 0.0636, 0.7307, 0.1403], ["H", "2a", 0.3351, 0.1136, 0.8839], ["H", "2a", 0.3759, 0.5664, -0.0049], ["O", "2a", 0.2351, 0.093, 0.9294], ["O", "2a", 0.2768, 0.6329, 0.0237], ["O", "2a", 0.4702, 0.9797, 0.0583], ["O", "2a", 0.4951, 0.659, 0.1862], ["Cl", "2a", 0.0825, 0.1002, 0.4206], ["Cl", "2a", 0.0963, 0.3091, 0.1679], ["Cl", "2a", 0.1488, 0.4454, 0.7765], ["Cl", "2a", 0.1861, 0.6767, 0.3819], ["Cl", "2a", 0.4138, 0.3693, 0.572], ["Cl", "2a", 0.4649, 0.7604, 0.715]], "relaxed_in": "r²SCAN+rVV10", "starting_structure": "a measured one from the Crystallography Open Database"}, "ground_state": {"method": "r²SCAN+rVV10", "program": "dft", "energy_above_hull_meV_per_atom": 182, "magnetic_order": "none"}, "notes_on_the_results": {"notes": ["Without the coupling, neither edge is a threefold level that lies clear of the other bands, so no split-off energy is given.", "Spins at the valence edge: the band's two branches lie within 1 meV of each other. Near Γ they have no splitting that is linear in k, or one with a coefficient under 0.05 eV Å.", "Spins at the conduction edge: the band's two branches lie within 1 meV of each other. The edge is a valley away from the k-points at which time reversal makes them meet, so it has no linear coefficient."]}, "run_times": {"this_property": ["r²SCAN single point, 2 runs (46 atoms): 7 s (18 k-points) and 35 s (60 k-points) on 16 vCPUs.", "r²SCAN single point with band energies, 2 runs (46 atoms, 18 k-points): 28 s (bands at 69 k-points) and 39 s (bands at 37 k-points) on 16 vCPUs.", "r²SCAN+SOC single point with band energies (46 atoms, 18 k-points, with a search for the band edges over many further k-points): 5.9 min on 16 vCPUs (Intel Xeon).", "Together these used 2.1 vCPU-hours."]}}